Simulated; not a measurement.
{"formula": "Zn2GaAl2", "space_group": "C2/m", "property": "Bader charges", "method": {"name": "r²SCAN, with Bader's analysis of the density", "program": "our DFT code", "known_error": "In our tests on over 100 crystals, our DFT code's and VASP's mean charges of an element differed by 0.01 e in the median, and by about 0.3 e at most, in perchlorates, where our DFT code's match a calculation with all the electrons."}, "notes": ["A Bader charge is not an oxidation state: in a salt it's usually smaller, and in an alloy it also counts how the atoms share the space.", "Our own script averages the atoms' charges, and gives any maximum of the density on a bond between two like atoms of a non-metal or metalloid to those atoms.", "Electrons between the atoms, as in an electride, count as an atom's unless the density has a maximum there."], "values": {"mean_charges_e": {"Zn": -0.3, "Ga": -0.39, "Al": 0.49}, "mean_basin_volumes_Å3": {"Zn": 16.6, "Ga": 19.5, "Al": 14.5}}, "structure": {"cell": {"a": 12.072, "b": 4.825, "c": 2.811, "beta": 85.67}, "sites": [["Zn", "4i", 0.4048, 0, 0.2185], ["Ga", "2a", 0, 0, 0], ["Al", "4i", 0.2164, 0, 0.7438]], "relaxed_in": "r²SCAN", "starting_structure": "a calculated one from the Alexandria database"}, "ground_state": {"method": "r²SCAN", "program": "our DFT code", "energy_above_hull_meV_per_atom": 105, "magnetic_order": "none"}, "run_times": {"this_property": ["Our DFT code, r²SCAN single point with Bader charges (5 atoms, 1,080 k-points): 19 s on 4 vCPUs (Intel Xeon)."]}}